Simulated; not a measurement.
{"step": "HCl* → Cl* + H*", "covered_by": "Cl*, 10 in the cell, or 8.5 a nm²", "face": "CoSi(100)", "about": "Part of a network of reactions for the thermal atomic layer deposition of CoSi on itself. The slab was cut from the crystal at rev-vdW-DF2's lattice (a = 4.419 Å), and is 7.5 Å thick, with its lowest 50% of atoms held and Co and Si outermost. In rev-vdW-DF2 it had the lowest surface energy, by only 1 to 3%, of 29 endings of 6 low-index faces that aren't polar, each in its smallest cell, at chemical potentials midway between those of the film's equilibria with its two neighbouring solids. In rev-vdW-DF2's tests of this slab with Cl, CO and an adatom, a finer k-mesh than the energies' moved an energy of adsorption by up to 0.008 eV (0.5%), a wider cell (where the site was the same) by 0.005 eV (0.3%), and more held layers by 0.01 eV (0.7%), where the percentages are of those energies' mean size. The clean slab has no moment in rev-vdW-DF2, but r²SCAN+rVV10 has a magnetic state that is 20 meV an atom lower, which isn't used.", "method": "Plane-wave PAW DFT in our DFT code. rev-vdW-DF2 made the structures and vibrations, from starts that learned potentials proposed, and r²SCAN+rVV10, optB88-vdW and RPBE are single points on those structures. optB88-vdW is close kin to rev-vdW-DF2, so their agreement shows little. RPBE has no dispersion, so it binds large fragments too weakly, to the slab and to each other. A star marks what is adsorbed. Energies are electronic, with no zero-point energy unless they say so. PET-MAD ran with D3 dispersion. The slab is Co48Si48, with its lowest 48 atoms held, in a cell of 1.17 nm² by 22.5 Å, with a dipole correction. Its k-mesh is 2×2 shifted for structures and 3×3 for energies, which are extrapolated from a Gaussian smearing of 0.2 eV. Each energy had a search for lower electronic states. rev-vdW-DF2's also tested for a magnet, and the other methods have spin only where it found one. In a bond or a structure the slab's atoms are marked (s) and the layer's (l), and z is from the slab's highest atom under the layer alone. Atoms count as bonded within 1.22 times the sum of their covalent radii plus 0.1 Å, and hollows of different stacking aren't told apart. Wavenumbers are with the slab held still, so by the reduced mass the stretch of a bond to one of its atoms is too low, by up to about half where that atom is much the lighter. The layer is held still too, so the stretch of a heavy atom's bond to one of its light atoms can be several times too low. The layer's copies are spectators, and whatever the equation names is added to them. Every structure has that same count, which stay whole on the slab but are arranged anew, and its energy is taken against the layer alone, as its own search arranged it, which needn't be the lowest way. What is added can squeeze the spectators into the rest of a small cell, which can cost more than on a wide face at this coverage. Only a metal atom that is added, bare or in a complex, may bond to spectators, and not if one of its ligands is their like. Any other bond to one counts as another species, and so as another step. Whether such a layer would form, or last at a process's temperature, isn't tested here. Each reactant and product is at its lowest found, in a cell of its own with the whole layer.", "the_layer_alone_in_rev-vdW-DF2": {"copies_by_their_bonds": {"Cl to 1 Co and 1 Si": 8, "Cl to 1 Si": 2}, "it_rebuilds_the_face": "It moves atoms of the slab by up to about 1.1 Å."}, "search": "The learned potential PET-MAD began 18 scans and 40 guesses with the bonds half made, tried tops in 64 further arrangements of the spectators, and refined the lowest. DFT tried 3 of its lowest paths, and a lower one may exist. Moves between sites, of the spectators too, are taken to be faster than the step.", "known_errors": ["Against 15 barriers of small molecules on Ru, Rh, Ir and NiAl, derived from measurements (three are those of functionals that match molecular beams, one of them RPBE), the mean absolute error was 0.41 eV (46% of the mean size) in rev-vdW-DF2, 0.50 (55%) in r²SCAN+rVV10, 0.35 (39%) in optB88-vdW and 0.16 (18%) in RPBE. On average rev-vdW-DF2 put the 7 from the gas 0.56 eV (77%) too low, the 5 splittings on the surface 0.29 eV (31%) too low and the 3 recombinations 0.28 eV (22%) too high. In rev-vdW-DF2, 29 differences between them of over 0.2 eV (0.87 on average) were 58% off, and 86% had the right sign. So rev-vdW-DF2 missed our pass mark (0.2 eV and 25%, with differences under 50% off and 85% right in sign). RPBE met it. Trends between faces are barely tested. No measured case had a halogen, a precursor or a large ligand, or was on Mo or a silicide.", "That check is of clean faces. Among spectators only two values were checked, water's binding among O on Ru and CO's barrier to burning among O on Rh (with 0.44 of a layer, against the measured 0.5), and the mean absolute error was 0.18 eV (20% of the mean size) in rev-vdW-DF2, 0.33 (37%) in r²SCAN+rVV10, 0.18 (21%) in optB88-vdW and 0.27 (30%) in RPBE. These are too few for a pass.", "A lower arrangement may exist. A fragment that is no step's reactant has seldom had such a start.", "Of 161 random states and tops on covered faces, a search twice as long from another seed found one lower by over 0.1 eV for 29 (18%), by 1.12 eV at most, and only a higher one for 25. It found one for 1 of the 2 that had none.", "In 14 random cases with no spin in the narrower cells, VASP's r²SCAN+rVV10 gave the saddles' heights over their two ends within 0.008 eV of this program's on average (1.0% of their mean size), and 0.04 eV at worst."], "outcome": "The top is a saddle that was converged on DFT's forces, with a negative curvature along its mode. DFT relaxations from its two sides gave the structures before and after it. Those could stop at 0.05 eV/Å, so either may be a shelf and no true minimum.", "top_above_the_reactants_eV": {"covered": {"rev-vdW-DF2": 0.81, "r²SCAN+rVV10": 0.77, "optB88-vdW": 0.91, "RPBE": 1.41, "range": "0.64 eV, 66% of their mean size (0.14 eV without RPBE)"}, "clean": {"rev-vdW-DF2": 0.09, "r²SCAN+rVV10": 0.09, "optB88-vdW": 0.13, "RPBE": 0.11}}, "top_above_the_free_molecule_eV": {"covered": {"rev-vdW-DF2": 0.59, "r²SCAN+rVV10": 0.54, "optB88-vdW": 0.64, "RPBE": 1.46, "range": "0.92 eV, 114% of their mean size (0.10 eV without RPBE)", "signs": "agree"}, "clean": {"rev-vdW-DF2": -0.37, "r²SCAN+rVV10": -0.48, "optB88-vdW": -0.34, "RPBE": 0.07}}, "top_above_the_products_eV": {"covered": {"rev-vdW-DF2": 0.44, "r²SCAN+rVV10": 0.48, "optB88-vdW": 0.42, "RPBE": 0.42, "range": "0.06 eV, 14% of their mean size (0.06 eV without RPBE)"}, "clean": {"rev-vdW-DF2": 1.02, "r²SCAN+rVV10": 1.09, "optB88-vdW": 1.06, "RPBE": 1.0}}, "reaction_energy_eV": {"covered": {"rev-vdW-DF2": 0.37, "r²SCAN+rVV10": 0.29, "optB88-vdW": 0.49, "RPBE": 0.99, "range": "0.70 eV, 131% of their mean size (0.20 eV without RPBE)", "signs": "agree"}, "clean": {"rev-vdW-DF2": -0.93, "r²SCAN+rVV10": -0.99, "optB88-vdW": -0.93, "RPBE": -0.89}}, "rise_of_the_top_from_the_clean_face_eV": {"rev-vdW-DF2": 0.96, "r²SCAN+rVV10": 1.02, "optB88-vdW": 0.98, "RPBE": 1.39, "range": "0.43 eV, 40% of their mean size (0.06 eV without RPBE)", "signs": "agree"}, "rates": {"about": "By transition-state theory, at kT/h over the highest in free energy of the top and the two sides, with no tunnelling, diffusion or count of equivalent paths. Where two fragments meet, a constant is per site, and is to be multiplied by both coverages. The adsorbate's atoms vibrate harmonically on a rigid slab, with imaginary modes and those under 50 cm⁻¹ raised to that, which understates the entropy of what is loosely bound. They leave out the layer's own vibrations and the entropy of its arrangements.", "°C": [200, 300, 400], "forward": {"rev-vdW-DF2_zero_point_change_to_the_top_eV": -0.07, "rev-vdW-DF2_prefactor_over_the_top_at_300_°C_per_s": "1.8e+11", "log10_rate_constant_per_s": {"rev-vdW-DF2": [3.4, 4.8, 5.7], "r²SCAN+rVV10": [3.8, 5.1, 6.0], "optB88-vdW": [2.4, 3.9, 5.0], "RPBE": [-2.9, -0.5, 1.3], "range": [6.7, 5.6, 4.7], "range_without_RPBE": [1.4, 1.2, 1.0]}}, "backward": {"rev-vdW-DF2_zero_point_change_to_the_top_eV": -0.09, "rev-vdW-DF2_prefactor_over_the_top_at_300_°C_per_s": "1.8e+13", "log10_rate_constant_per_s": {"rev-vdW-DF2": [9.5, 10.2, 10.7], "r²SCAN+rVV10": [9.0, 9.8, 10.4], "optB88-vdW": [9.7, 10.4, 10.9], "RPBE": [9.7, 10.4, 10.9], "range": [0.7, 0.6, 0.5], "range_without_RPBE": [0.7, 0.6, 0.5]}}, "from_the_gas": {"about": "Of an ideal gas that is trapped at every collision, and then either leaves or takes this step, on 15 sites a nm². It assumes a free way to where the path begins, which may be a ready hole in the layer, so the real chance may be orders of magnitude lower.", "collisions_per_site_and_s_at_10_Pa": [13000.0, 12000.0, 11000.0], "log10_chance_per_collision_if_the_way_in_is_free": {"rev-vdW-DF2": [-8.7, -7.6, -6.8], "r²SCAN+rVV10": [-8.1, -7.1, -6.4], "optB88-vdW": [-9.2, -8.0, -7.1], "RPBE": [-17.9, -15.2, -13.3], "range": [9.8, 8.1, 6.9], "range_without_RPBE": [1.1, 0.9, 0.7]}}}, "in_rev-vdW-DF2": {"apart": {"HCl*": "it lies clear of the slab", "Cl*": "Cl to 1 Co and 1 Si", "H*": "H to 2 Co"}, "along_the_path": {"before": {"eV_against_the_top_on_the_structures_mesh": -0.53, "parting_Cl1–H2_Å": 1.35, "bonded": "Cl to 1 Co"}, "top": {"eV_against_the_top_on_the_structures_mesh": 0.0, "parting_Cl1–H2_Å": 1.56, "bonded": "Cl to 1 Co; H to 1 Co"}, "after": {"eV_against_the_top_on_the_structures_mesh": -0.36, "parting_Cl1–H2_Å": 2.35, "bonded": "Cl to 1 Co; H to 2 Co"}}, "at_the_top": {"bonds_to_the_slab_Å": {"Cl1–Co(s)": [2.31], "H2–Co(s)": [1.72]}, "own_bonds_Å": {"Cl1–H2": 1.56}, "bader_charge_e": -0.23, "bader_charges_e": {"Cl1": -0.34, "H2": 0.12}, "work_function_eV": {"the_layer_alone": 5.66, "with_it": 5.73}, "wavenumbers_cm-1": "648i 118 173 255 487 1185", "to_the_nearest_spectators_Å": ["Cl1–Cl(l) 3.10", "Cl1–Cl(l) 3.11", "Cl1–Cl(l) 3.30"], "structure_Å": "Cl1 0.00 0.00 1.36; H2 0.83 -0.62 0.18; Co(s) -0.55 -0.49 -0.83; Cl(l) -0.79 2.88 0.50; Cl(l) 0.00 -3.11 1.39; Cl(l) -3.30 -0.01 1.38"}}, "notes": ["HCl* is bound differently on the clean face (Cl to 1 Co), so the two faces' values are of unlike states."], "notes_on_the_results": {"doubts": ["HCl*, with the layer, moves an atom of the slab by about 1.15 Å, so it doesn't simply lie on the face as that was cut.", "Cl*, with the layer, moves an atom of the slab by about 1.21 Å, so it doesn't simply lie on the face as that was cut.", "H*, with the layer, moves an atom of the slab by about 1.17 Å, so it doesn't simply lie on the face as that was cut.", "The top, with the layer, moves an atom of the slab by about 1.19 Å, so it doesn't simply lie on the face as that was cut."]}, "run_times": ["a search for a fragment's layers with the learned potential PET-MAD (114 atoms): 3,923 s on 16 vCPUs (AMD EPYC).", "anneals by molecular dynamics, and relaxations with a learned potential, and not DFT (106 atoms): 85 s on one shared H100.", "relaxations with a learned potential, and not DFT (106 atoms): 1 s on one shared H100.", "rev-vdW-DF2 relaxation of a slab in our DFT code, 4 runs (106 atoms): 100 to 143 s each on 16 vCPUs (AMD EPYC).", "rev-vdW-DF2 single point on a slab in our DFT code, with a search for lower electronic states, 4 runs (106 to 108 atoms): 41 to 2,153 s each on 16 vCPUs (AMD EPYC, Intel Xeon).", "a search for a fragment's poses with the learned potential PET-MAD (98 atoms): 253 s on 16 vCPUs (AMD EPYC).", "a search for a step's saddles with the learned potential PET-MAD, 2 runs (98 to 108 atoms): 1,166 to 1,807 s each on 16 vCPUs (AMD EPYC, Intel Xeon).", "a search for a fragment's poses among spectators with the learned potential PET-MAD (108 atoms): 768 s on 16 vCPUs (AMD EPYC).", "rev-vdW-DF2 search for a saddle and its ends in our DFT code, with the learned potential PET-MAD choosing the steps (108 atoms): 2,152 s on 16 vCPUs (Intel Xeon).", "r²SCAN+rVV10 single point on a slab in our DFT code, with a search for lower electronic states, 2 runs (106 to 108 atoms): 230 to 253 s each on 16 vCPUs (AMD EPYC).", "optB88-vdW single point on a slab in our DFT code, with a search for lower electronic states, 2 runs (106 to 108 atoms): 70 to 76 s each on 16 vCPUs (AMD EPYC, Intel Xeon).", "RPBE single point on a slab in our DFT code, with a search for lower electronic states, 2 runs (106 to 108 atoms): 55 to 152 s each on 16 vCPUs (AMD EPYC, Intel Xeon).", "rev-vdW-DF2 force constants of an adsorbate by finite differences in our DFT code (108 atoms): 288 s on 16 vCPUs (Intel Xeon)."]}